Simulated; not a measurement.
{"formula": "Ca2Ni3Si2", "space_group": "Pmma", "property": "electric field gradients and quadrupole couplings", "method": {"name": "r²SCAN", "program": "our DFT code", "known_error": "In our tests on 74 crystals, 83 quadrupole couplings of various elements lay typically 10% from the measured ones, and within 25% four times in five, though small ones can be far off."}, "notes": ["The gradients are for atoms at rest. Vzz is the tensor's principal value of largest size. A coupling is the size of eQVzz/h, for the isotope's tabulated quadrupole moment Q (Stone, IAEA, INDC(NDS)-0833, 2021). A site's number counts its element's sites in the structure's order."], "caution": "Some of these results are doubtful; see the notes after them.", "structure": {"cell": {"a": 8.977, "b": 3.88, "c": 6.913}, "sites": [["Ca", "2a", 0, 0, 0], ["Ca", "2f", 0.25, 0.5, 0.3249], ["Ni", "2e", 0.25, 0, 0.6784], ["Ni", "4j", 0.0715, 0.5, 0.6508], ["Si", "2c", 0, 0, 0.5], ["Si", "2f", 0.25, 0.5, 0.8788]], "relaxed_in": "r²SCAN", "starting_structure": "a calculated one, made by putting other elements into a structure from the Materials Project or the Crystallography Open Database and relaxing it with the learned potential PET-OMat"}, "values": {"sites": {"Ca1": {"Vzz_1e21_V_per_m2": 3.78, "asymmetry": 0.72, "Vzz_axis": "at 69° to its shortest bond (to Si)", "isotope": "43Ca", "quadrupole_coupling_size_MHz": 3.73, "highest_NQR_line_MHz": 0.756}, "Ca2": {"Vzz_1e21_V_per_m2": 3.96, "asymmetry": 0.22, "Vzz_axis": "along b", "isotope": "43Ca", "quadrupole_coupling_size_MHz": 3.91, "highest_NQR_line_MHz": 0.833}, "Ni1": {"Vzz_1e21_V_per_m2": 2.13, "asymmetry": 0.66, "isotope": "61Ni", "quadrupole_coupling_size_MHz": 8.33, "highest_NQR_line_MHz": 4.46}, "Ni2": {"Vzz_1e21_V_per_m2": -3.7, "asymmetry": 0.85, "isotope": "61Ni", "quadrupole_coupling_size_MHz": 14.5, "highest_NQR_line_MHz": 8.07}, "Si1": {"Vzz_1e21_V_per_m2": -4.74, "asymmetry": 0.88}, "Si2": {"Vzz_1e21_V_per_m2": 2.93, "asymmetry": 0.5}}}, "ground_state": {"method": "r²SCAN", "program": "our DFT code", "energy_above_hull_meV_per_atom": 8, "magnetic_order": "none"}, "notes_on_the_results": {"notes": ["The gradient at Ni1 and Ni2 is less sure than the known error says. In our repeats of gradients over 0.3 × 10²¹ V/m² that passed our other checks, our DFT code's and VASP's sizes differed by over a quarter at 17 of 48 sites of Ni and 12 of 44 of Ir, against 4% of all others.", "At Ni1, Ni2, Si1 and Si2, a coarser mesh of k-points may change the gradient by up to a quarter, or by 0.04 × 10²¹ V/m² where it is small.", "Where the asymmetry is near 1, Vzz's sign and axis say little."]}, "run_times": {"this_property": ["Our DFT code, r²SCAN single point with electric field gradients, 2 runs (14 atoms): 12 s (360 k-points) and 25 s (768 k-points) on 16 vCPUs (AMD EPYC)."]}}